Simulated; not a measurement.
{"formula": "KLuS2", "space_group": "R-3m", "property": "Bader charges", "method": {"name": "r²SCAN, with Bader's analysis of the density", "program": "our DFT code", "known_error": "In our tests on over 100 crystals, our DFT code's and VASP's mean charges of an element differed by 0.01 e in the median, and by about 0.3 e at most, in perchlorates, where our DFT code's match a calculation with all the electrons."}, "notes": ["A Bader charge is not an oxidation state: in a salt it's usually smaller, and in an alloy it also counts how the atoms share the space.", "Our own script averages the atoms' charges, and gives any maximum of the density on a bond between two like atoms of a non-metal or metalloid to those atoms.", "The remaining notes are on the crystal's structure and ground state.", "The gap in r²SCAN is typically 20 to 30% too narrow, by our tests."], "structure": {"cell": {"a": 3.952, "c": 21.904}, "sites": [["K", "3a", 0, 0, 0], ["Lu", "3b", 0, 0, 0.5], ["S", "6c", 0, 0, 0.2331]], "relaxed_in": "r²SCAN", "starting_structure": "a measured one from the Crystallography Open Database"}, "values": {"mean_charges_e": {"K": 0.81, "Lu": 2.0, "S": -1.41}, "mean_basin_volumes_Å3": {"K": 20.7, "Lu": 13.9, "S": 32.1}}, "ground_state": {"method": "r²SCAN", "program": "our DFT code", "energy_above_hull_meV_per_atom": 0, "magnetic_order": "none"}, "run_times": {"this_property": ["Our DFT code, r²SCAN single point with Bader charges (4 atoms, 400 k-points): 6 s on 4 vCPUs (AMD EPYC)."]}}